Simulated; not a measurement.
{"material": "amorphous Sc₀.₈Er₀.₂O₁.₅ on Si", "family": "amorphous insulators on silicon, germanium and other cubic channels", "design": {"channel": "Si", "host": "Sc", "guest": "Er", "share": 0.2, "nitrogen": 0}, "what": "one cell of amorphous Sc₀.₈Er₀.₂O₁.₅", "formula": "Er8Sc32O60", "method": "Quenched from the melt with the learned potential PET-MAD, which also gave the vibrations, and relaxed with its cell in r²SCAN (our DFT code). The gap with vibrations is from one snapshot, so its difference from the gap at rest is noisy. A gap is at Γ. It passes over one filled level for every 20 anions, and up to as many empty ones that are spread over fewer than ten atoms. The number of empty levels that are passed over is 0 in r²SCAN, 0 in HSE06, and in dielectric-dependent PBE0 0 at rest and 1 in the snapshot. So those four gaps may not all end on the same level. With no empty level passed over in each, and the same filled ones, the gaps would be 4.51, 5.77, 6.46 and 6.17 eV. Our DFT code is version 0.2.0, and VASP is version 6.6.1, in our patched build r10. PET-MAD gives forces in two ways, as the gradient of its energy and by a quicker direct prediction, which needn't agree with it. This cell was quenched with the gradient, and the glasses in the method's own check against measurements with the direct forces. The optical permittivity is from r²SCAN in VASP.", "check_against_measurements": {"summary": "This method failed its check, against internal photoemission from one group on 12 channels and photoemission from seven groups on silicon. Between channels, a change in the insulator's conduction edge over the channel's valence edge was 0.68 eV off (root mean square), where 0.5 was allowed and predicting no change gives 0.70. A change of insulator was 0.69 eV off for electrons, against 0.64, and 0.87 for holes, against 0.92. Without silica, both were about twice as far off as predicting no change. Against internal photoemission, the conduction edges of insulators other than silica lay 0.5 eV too low on silicon, on average, and 0.5 eV too high on germanium. Barriers for holes were 0.7 eV too high on average, and Al₂O₃'s and HfO₂'s on silicon 0.9 to 2.3 eV too high. Nine of the alloy channels weren't compared, SiGe among them. The channel's gap, which the barrier for electrons subtracts, is unchecked, as are the density, the permittivity and the bonds.", "properties": {}}, "known_limit": "Where our DFT code holds a lanthanide's 4f shell in the core, it uses pslibrary's PAW files with an added f projector. That projector was set by agreement with VASP, so a repeat in VASP isn't wholly independent.", "caveats": ["The learned potential treated Er as Y. DFT has Er with its 4f shell in the core, so the edges leave out any 4f levels.", "By our own rule, a cell is partly crystallised if its cations' strongest Bragg peak is over half a perfect crystal's. Glassy ones have 0.15 to 0.4 of it, and some lie between.", "The hybrid's gaps of these glasses can miss those of real films by about 2 eV either way. Silica's is 9.9 eV against a measured 8.9 (Afanas'ev and Stesmans, 2000)."], "quench_ps": 14.4, "partly_crystallised": false, "density_g_cm3": 4.871, "optical_permittivity_zz": 4.11, "gap_ev": {"r2scan": 4.514, "hse06": 5.767, "dielectric_dependent_pbe0": 6.463, "dielectric_dependent_pbe0_with_vibrations": 6.241}, "cations": {"Er": {"anions_around": 6.5, "median_bond_angstrom": 2.258}, "Sc": {"anions_around": 5.938, "median_bond_angstrom": 2.112}}, "largest_force_left_ev_angstrom": 0.05, "structure_from_learned_potential": {"lattice_angstrom": [[10.86, 0.0, 0.0], [0.0, 10.86, 0.0], [0.0, 0.0, 10.86]], "sites_fractional": [["Sc", 0.3408, 0.1834, 0.4344], ["Sc", 0.8351, 0.9477, 0.3098], ["O", 0.0708, 0.5434, 0.9936], ["Er", 0.0273, 0.916, 0.0672], ["Er", 0.8098, 0.2366, 0.4042], ["O", 0.115, 0.2159, 0.8046], ["Sc", 0.6887, 0.3996, 0.113], ["Er", 0.8071, 0.931, 0.8285], ["O", 0.0532, 0.5496, 0.2592], ["O", 0.2277, 0.5331, 0.4562], ["Sc", 0.2308, 0.6882, 0.3252], ["O", 0.9692, 0.552, 0.5115], ["Sc", 0.8239, 0.7053, 0.5753], ["Sc", 0.6669, 0.2003, 0.6695], ["O", 0.8311, 0.5352, 0.1073], ["O", 0.86, 0.8059, 0.1676], ["O", 0.7222, 0.1092, 0.2727], ["Sc", 0.7793, 0.1228, 0.0911], ["O", 0.2282, 0.0321, 0.3806], ["O", 0.6975, 0.3898, 0.297], ["Sc", 0.6267, 0.6512, 0.787], ["Sc", 0.3124, 0.9137, 0.4972], ["Sc", 0.022, 0.9091, 0.5194], ["O", 0.8329, 0.2352, 0.7418], ["O", 0.0992, 0.2955, 0.0255], ["O", 0.6476, 0.0434, 0.7763], ["O", 0.1798, 0.9937, 0.6215], ["O", 0.9119, 0.0667, 0.9501], ["Sc", 0.4819, 0.3493, 0.9173], ["O", 0.7916, 0.5845, 0.7234], ["Sc", 0.3467, 0.6138, 0.7877], ["O", 0.4213, 0.9987, 0.7914], ["Er", 0.8726, 0.641, 0.2909], ["O", 0.8954, 0.8078, 0.4228], ["Er", 0.8893, 0.6142, 0.9161], ["Sc", 0.6849, 0.8133, 0.0979], ["Sc", 0.0925, 0.8768, 0.7685], ["Sc", 0.535, 0.0723, 0.9404], ["O", 0.7176, 0.3535, 0.552], ["Sc", 0.5803, 0.0261, 0.3898], ["O", 0.1497, 0.7904, 0.1775], ["O", 0.9668, 0.3165, 0.2851], ["Sc", 0.5427, 0.7354, 0.3552], ["Sc", 0.3449, 0.434, 0.578], ["Sc", 0.6137, 0.4669, 0.4442], ["Sc", 0.4641, 0.5891, 0.0554], ["O", 0.7092, 0.8113, 0.6762], ["O", 0.2188, 0.2986, 0.3307], ["O", 0.9628, 0.427, 0.8339], ["O", 0.4527, 0.3396, 0.4502], ["O", 0.5731, 0.6842, 0.1638], ["O", 0.1687, 0.7839, 0.4737], ["O", 0.2047, 0.5055, 0.7055], ["O", 0.6558, 0.8795, 0.2941], ["O", 0.482, 0.7675, 0.7863], ["O", 0.9562, 0.0575, 0.4272], ["O", 0.3077, 0.5811, 0.1826], ["Sc", 0.0762, 0.4215, 0.4051], ["Er", 0.8832, 0.4156, 0.6513], ["O", 0.7114, 0.6315, 0.4332], ["O", 0.3343, 0.6991, 0.967], ["Sc", 0.0675, 0.1526, 0.6366], ["O", 0.9766, 0.8014, 0.9038], ["O", 0.1836, 0.0579, 0.1326], ["O", 0.9602, 0.9968, 0.6901], ["O", 0.6848, 0.9799, 0.0161], ["Sc", 0.1895, 0.6517, 0.0676], ["Sc", 0.3615, 0.157, 0.7162], ["O", 0.5827, 0.5204, 0.9194], ["O", 0.8439, 0.2981, 0.0548], ["O", 0.1794, 0.9574, 0.9119], ["O", 0.7247, 0.7431, 0.9254], ["O", 0.2296, 0.7529, 0.7352], ["O", 0.3636, 0.1958, 0.9216], ["O", 0.9326, 0.045, 0.186], ["O", 0.5055, 0.8585, 0.5005], ["O", 0.9971, 0.2925, 0.53], ["O", 0.4956, 0.4145, 0.1162], ["Sc", 0.1981, 0.1423, 0.9687], ["Sc", 0.9865, 0.4141, 0.1251], ["O", 0.2587, 0.2569, 0.5952], ["O", 0.4243, 0.9517, 0.0427], ["O", 0.9912, 0.7614, 0.6476], ["O", 0.4282, 0.0693, 0.5561], ["Sc", 0.9338, 0.2426, 0.893], ["O", 0.4426, 0.0968, 0.2923], ["Sc", 0.1268, 0.6429, 0.5962], ["Sc", 0.5483, 0.9122, 0.6732], ["Sc", 0.3333, 0.9716, 0.2085], ["Er", 0.376, 0.4195, 0.2766], ["O", 0.6173, 0.2305, 0.0038], ["O", 0.6899, 0.1008, 0.5164], ["O", 0.4657, 0.5408, 0.6661], ["O", 0.4704, 0.5687, 0.3799], ["Er", 0.0833, 0.1447, 0.2841], ["O", 0.5046, 0.2715, 0.7408], ["O", 0.3644, 0.8193, 0.3183], ["Sc", 0.348, 0.8691, 0.8945], ["Sc", 0.1499, 0.413, 0.8708], ["O", 0.3285, 0.4643, 0.9145]]}, "structure_after_r2scan": {"lattice_angstrom": [[10.785, 0.052, 0.156], [0.052, 10.869, -0.068], [0.156, -0.068, 10.868]], "sites_fractional": [["Sc", 0.3377, 0.1864, 0.4299], ["Sc", 0.8379, 0.9478, 0.3144], ["O", 0.0662, 0.5414, 0.9949], ["Er", 0.0313, 0.915, 0.0668], ["Er", 0.808, 0.2393, 0.4077], ["O", 0.1164, 0.2125, 0.8034], ["Sc", 0.688, 0.3915, 0.1275], ["Er", 0.81, 0.9273, 0.8343], ["O", 0.0365, 0.5474, 0.2611], ["O", 0.2248, 0.5338, 0.4478], ["Sc", 0.2291, 0.695, 0.32], ["O", 0.9708, 0.549, 0.5229], ["Sc", 0.831, 0.6981, 0.5744], ["Sc", 0.6777, 0.1973, 0.6748], ["O", 0.8227, 0.5328, 0.1063], ["O", 0.8611, 0.8068, 0.1656], ["O", 0.725, 0.1102, 0.2783], ["Sc", 0.7846, 0.1189, 0.0959], ["O", 0.2282, 0.0342, 0.3792], ["O", 0.696, 0.3854, 0.3083], ["Sc", 0.6355, 0.6641, 0.7901], ["Sc", 0.3111, 0.9168, 0.4972], ["Sc", 0.0197, 0.9067, 0.5222], ["O", 0.8564, 0.2253, 0.7313], ["O", 0.0937, 0.2943, 0.0224], ["O", 0.6556, 0.0421, 0.7799], ["O", 0.1738, 0.9925, 0.6203], ["O", 0.9165, 0.0638, 0.9524], ["Sc", 0.4785, 0.3518, 0.9207], ["O", 0.7968, 0.5845, 0.7293], ["Sc", 0.3595, 0.6065, 0.7858], ["O", 0.4239, 0.0024, 0.7867], ["Er", 0.8607, 0.6445, 0.284], ["O", 0.8973, 0.8031, 0.4213], ["Er", 0.8908, 0.6137, 0.9195], ["Sc", 0.6845, 0.8213, 0.1025], ["Sc", 0.0955, 0.8752, 0.7686], ["Sc", 0.5368, 0.0767, 0.9379], ["O", 0.72, 0.354, 0.5607], ["Sc", 0.5787, 0.0304, 0.3919], ["O", 0.149, 0.7881, 0.1736], ["O", 0.9645, 0.3113, 0.2853], ["Sc", 0.5443, 0.7355, 0.3577], ["Sc", 0.3336, 0.4335, 0.5702], ["Sc", 0.6039, 0.4681, 0.4597], ["Sc", 0.4655, 0.5984, 0.0592], ["O", 0.7166, 0.8123, 0.6787], ["O", 0.2183, 0.3, 0.3264], ["O", 0.9568, 0.4255, 0.8371], ["O", 0.4506, 0.3407, 0.4425], ["O", 0.5774, 0.6884, 0.1661], ["O", 0.1703, 0.785, 0.4745], ["O", 0.2057, 0.5061, 0.7051], ["O", 0.6576, 0.8812, 0.2966], ["O", 0.4834, 0.77, 0.7748], ["O", 0.956, 0.0568, 0.4311], ["O", 0.3029, 0.5797, 0.1798], ["Sc", 0.0709, 0.4223, 0.4023], ["Er", 0.885, 0.415, 0.6543], ["O", 0.71, 0.6305, 0.4356], ["O", 0.3383, 0.7007, 0.9649], ["Sc", 0.0471, 0.1507, 0.6407], ["O", 0.9788, 0.7983, 0.9067], ["O", 0.1836, 0.0579, 0.1333], ["O", 0.9537, 0.9894, 0.6938], ["O", 0.6874, 0.9834, 0.0168], ["Sc", 0.1897, 0.6483, 0.0604], ["Sc", 0.3628, 0.1609, 0.7132], ["O", 0.55, 0.5375, 0.898], ["O", 0.8426, 0.2936, 0.0598], ["O", 0.18, 0.956, 0.9123], ["O", 0.7265, 0.7446, 0.9296], ["O", 0.2341, 0.75, 0.736], ["O", 0.3635, 0.1984, 0.9248], ["O", 0.9369, 0.0423, 0.1892], ["O", 0.5046, 0.8594, 0.5012], ["O", 0.9959, 0.2926, 0.5261], ["O", 0.4989, 0.4227, 0.1135], ["Sc", 0.1972, 0.1413, 0.9691], ["Sc", 0.9818, 0.4125, 0.1271], ["O", 0.2607, 0.2597, 0.5946], ["O", 0.4277, 0.9507, 0.0377], ["O", 0.9936, 0.7603, 0.6489], ["O", 0.4276, 0.0732, 0.5493], ["Sc", 0.9361, 0.2404, 0.8958], ["O", 0.4452, 0.0967, 0.288], ["Sc", 0.1307, 0.643, 0.5967], ["Sc", 0.5555, 0.914, 0.6702], ["Sc", 0.3359, 0.9735, 0.2062], ["Er", 0.3761, 0.4241, 0.2762], ["O", 0.616, 0.2346, 0.0039], ["O", 0.6906, 0.0996, 0.52], ["O", 0.4652, 0.5332, 0.644], ["O", 0.471, 0.5691, 0.3733], ["Er", 0.0829, 0.1428, 0.2883], ["O", 0.5117, 0.2657, 0.7467], ["O", 0.3658, 0.8209, 0.3158], ["Sc", 0.3511, 0.869, 0.888], ["Sc", 0.1471, 0.4109, 0.8674], ["O", 0.3186, 0.4618, 0.9144]]}, "run_times": ["r²SCAN and HSE06 on the channel's crystal in our DFT code (8 atoms): 26 s on 16 vCPUs (Intel Xeon).", "melt and quench of the insulator on the channel with PET-MAD, 10 runs (219 atoms): 713 to 1,562 s each on 16 vCPUs (AMD EPYC, Intel Xeon).", "r²SCAN relaxation of the stack in our DFT code, 10 runs (219 atoms): 120 to 293 s each on 16 vCPUs (AMD EPYC, Intel Xeon).", "melt, quench and vibrations of the glass with PET-MAD, on its energy's gradient, 6 runs (100 atoms): 2,928 to 3,114 s each on 4 vCPUs (AMD EPYC).", "r²SCAN relaxation of the glass in our DFT code, 6 runs (100 atoms): 92 to 384 s each on 16 vCPUs (AMD EPYC, Intel Xeon).", "levels of the glass in our DFT code, once with HSE06 and twice with dielectric-dependent PBE0, 6 runs (100 atoms): 246 to 426 s each on 16 vCPUs (AMD EPYC)."]}